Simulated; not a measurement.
{"formula": "Mg8Sn4Bi", "space_group": "Pm-3m", "property": "optical response and colour of a metal", "method": {"name": "r²SCAN", "program": "dft", "known_error": "In our tests on 21 metals, its reflectance near 633 nm missed the measured one by 4 percentage points in the median, but by 19 to 28 in copper, TiN and AuAl₂, and in an earlier test by 38 in VN."}, "notes": ["The spectrum is that of independent particles, without local fields or spin–orbit coupling. The free electrons' damping isn't calculated, but taken as 0.1 eV. The transitions between bands are smeared by 0.1 eV, and their lifetimes, which would smooth peaks and dips, are left out.", "A reflectance is a flat surface's at normal incidence, and the colour is that of its mirror reflection in daylight. They and ε are means over polarisations. The film is free-standing and has that mean ε, and the sunlight is AM1.5G. The sphere is far smaller than the wavelength, and a value for a range is a mean over photon energy.", "The lowest plasmon is taken as the first energy at which ε₁ rises through zero with an ε₂ under 2, or under 5 if that zero is sharp. The strongest peak of energy loss can lie far higher. Over 8 eV ε₁ often grazes zero, so the plasmon can be many eV wide, and another zero could have counted. Its energy hasn't been tested against measurement.", "The remaining notes are on the crystal's structure and ground state.", "r²SCAN puts grey tin, the reference for Sn, about 0.1 eV per atom too far below white tin, the metal (against the real difference in Mehl et al., arXiv:2010.07168). So a metal's formation energy can be about 0.1 eV too high for each Sn atom, as our fit to measured intermetallics also finds, with a wide scatter. That changes its energy above the hull only where elemental Sn is a competing phase."], "structure": {"cell": {"a": 6.969}, "sites": [["Mg", "8g", 0.2434, 0.2434, 0.2434], ["Sn", "1a", 0, 0, 0], ["Sn", "3c", 0, 0.5, 0.5], ["Bi", "1b", 0.5, 0.5, 0.5]], "relaxed_in": "r²SCAN", "starting_structure": "a calculated one from the Alexandria database"}, "values": {"unscreened_plasma_energy_of_free_electrons_eV": 4.99, "lowest_plasmon_eV": 12.1, "interband_onset_eV": null, "reflectance_percent": {"450 nm": 65, "550 nm": 53, "633 nm": 50, "650 nm": 50}, "permittivity_at_633_nm": {"ε1": 11, "ε2": 22}, "interband_ε2": {"0.5 eV": 43, "0.75 eV": 25, "1 eV": 11, "1.25 eV": 8.8, "1.5 eV": 7.9, "2 eV": 21, "3 eV": 21, "5 eV": 3.4}, "colour_CIELAB": {"L*": 78, "a*": -1, "b*": -11, "C*": 11}, "sunlight_absorbed_by_an_opaque_piece_percent": 43, "daylight_through_a_10_nm_film_percent": 17, "absorption_of_a_small_sphere_in_water_um2_per_um3": {"400 to 700 nm": 8.4, "700 to 1350 nm": 8.3}, "mean_interband_ε2_from_800_to_2500_nm": 18}, "ground_state": {"method": "r²SCAN", "program": "dft", "energy_above_hull_meV_per_atom": 129, "magnetic_order": "none"}, "notes_on_the_results": {"notes": ["The mean ε₁ first rises through zero at 1.36 eV, but with an ε₂ of 9.0 that is too damped to count as a plasmon. The lowest zero that is sharp, or has little loss, is the plasmon at 12.10 eV.", "Up to 8 eV, the mean ε₂ of the transitions between bands has a local peak of 37 at 2.5 eV. It is already over 1 at 0.3 eV, the lowest energy that is looked at, so no onset is given. A clear window, in which it stays under 1 just above the plasmon, is looked for only where the plasmon lies under 5 eV.", "Between 0.5 and 5 eV, a small sphere of it in water absorbs with its most prominent peak at 1.32 eV, where its cross-section for each volume is 14 μm² per μm³ and ε is −1.5 + 9.3i. By 5 eV that cross-section has risen further, to 95. The sphere's plasmon needs ε₁ near −3.5 and a small ε₂."]}, "run_times": {"this_property": ["r²SCAN single point with independent-particle optics (13 atoms, 256 k-points, 172 bands, k·p interpolation between the k-points): 2.1 min on 4 vCPUs (Intel Xeon)."]}}